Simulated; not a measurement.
{"material": "amorphous SiO₂/largely crystalline HfO₂ with an oxide layer of Ti, at 3.6×10¹⁴ cations/cm²", "family": "thinner and thicker dipole layers between amorphous silica and largely crystalline hafnia", "design": {"dopant": "Ti", "codopant": null, "share": 50, "cations": 4}, "added_cations_1e14_per_cm2": {"Ti": 3.63}, "method": "Learned potentials made this structure. NEP89 quenched the two films, and PET-MAD relaxed them, and then, with every mass set to 25 u, melted the middle of the stack at 5000 K, held it at 3200 K for 4.5 ps, cooled it to 1400 K in 9 ps and then to 100 K, and relaxed it. r²SCAN at 500 eV (PAW, Γ point, dipole correction) then relaxed it for up to 12 steps, towards 0.12 eV/Å. Atoms tagged 0 stayed where the potentials put them, and those tagged 2 moved as one body. The undoped stacks' and crystalline oxides' values were calculated beforehand in the DFT code, with the same PAW files. A threshold shift is the vacuum step of a blank, which is the same stack with a layer of HfO₂, less this stack's. The blank's layer has as many cations as this one. What HSE06 adds to the blank is taken from a blank with eight. No cell was tested for whether bonds still join the silica to the hafnia.", "check_against_measurements": "At this dose the method failed its check. With La, Al and Y, mean shifts from the blank were 0.165 V off, where predicting no shift gives 0.166, though the three came out in the measured order. From the stack with no layer, which wasn't the check's zero, they were 0.05 V off. The measured values were interpolated or scaled from other doses, and the other elements and quantities are unchecked at this one. Measured with Ti alone, in other stacks: about +0.25 V for 1 nm of its oxide (Maeng et al., Applied Physics Letters 96, 082905, 2010).", "limits": "There is no silicon channel, gate metal or fixed charge, and the layer was put at the interface by hand. The potentials have no explicit long-range electrostatics. PET-MAD's energies favour large dipoles more than r²SCAN's do, so it probably exaggerates differences between layers. The slab's free faces can set its gap. The melt's height is fixed by an assumed volume for each oxide, which the added thickness mostly repeats.", "note": "This is one small glass. Its step scatters from glass to glass by 0.6 to 1.2 V, depending on the layer, so only the mean of many is a prediction. A state's shares are as the DFT code divides it among the atoms, and another division would give other shares.", "zero_of_the_shifts": "The blank only adds HfO₂ to HfO₂, which should shift nothing, yet its vacuum step lies 0.21 ± 0.05 V from that of the stack with no layer, for an unknown cause. So the zero of these shifts is unsure by about that much, and those from the blank were mostly more negative than the measured ones. This layer's mean shift is negative from the blank and positive from the stack with no layer, so the calculation doesn't show which way it moves a threshold.", "threshold_shift_of_all_cells_V": {"mean": -0.083, "standard_error": 0.065, "cells": 126, "mean_from_the_stack_with_no_layer": 0.122}, "r2SCAN": {"vacuum_step_hafnia_less_silica_eV": -1.358, "slab_gap_eV": 2.465, "highest_filled_state_shares": {"O": 0.93, "Si": 0.06, "Hf": 0.0, "Ti": 0.0}, "lowest_empty_state_shares": {"O": 0.23, "Si": 0.01, "Hf": 0.04, "Ti": 0.72}, "threshold_shift_V": -0.018, "largest_force_left_eV_per_angstrom": 0.315, "dopants": {"Ti": {"effective_coordination_number": 4.35, "oxygen_bond_angstrom": 1.874, "share_of_its_oxygens_on_Si": 0.33, "share_of_its_oxygens_on_Hf": 0.72}}, "Si_O_Si_bridges": 43, "oxygens_on_one_Si": 9, "O_O_bonds": 0}, "structure_from_the_learned_potentials": {"cell_angstrom": [10.5, 10.5, 28.0], "elements": "O O O O Si O O Si O O O Si O O Si O O Si O O O O O O O O O O Si O Si O Si O O Si O Si O O O O Si O Si O O Si O O Si Si Si O O Si O O O O O Si Si O Si Si O Si Si Si O O O O O O O O O O Hf Hf Hf Hf Hf O Hf O O Hf Hf O O O O O O O O Hf O O O Hf Hf O Hf O O Hf Hf O Hf O O Hf O O O O O O Hf O O Hf Hf Hf O O Hf Hf Hf O Hf O O O O O O O O O O O O Ti Ti O O O O Ti Ti O", "tags": "010000101011000010001100101101100111011101101010101010001111111000110110212121212221211122121222221122121221111222212111122112112111222211111221111111111111", "positions_angstrom": [[1.927, 1.31, 7.874], [8.061, 10.331, 12.731], [3.949, 4.829, 6.103], [0.362, 1.265, 5.753], [1.901, 1.433, 6.241], [4.692, 8.739, 5.619], [6.131, 10.39, 14.396], [2.369, 4.428, 6.233], [3.479, 0.837, 11.479], [0.579, 6.617, 7.677], [9.159, 5.963, 12.076], [5.358, 5.134, 12.198], [9.398, 4.539, 7.454], [5.057, 4.369, 8.304], [8.849, 8.543, 6.299], [2.846, 0.21, 5.727], [10.47, 10.006, 12.034], [0.757, 1.27, 8.991], [10.086, 7.746, 5.578], [2.122, 8.178, 6.098], [9.75, 1.998, 12.244], [0.913, 2.785, 16.758], [7.41, 8.107, 5.666], [7.438, 3.297, 8.679], [5.073, 2.489, 9.957], [5.612, 6.641, 6.913], [5.006, 7.987, 9.853], [1.831, 8.351, 11.501], [5.364, 5.053, 6.873], [6.675, 5.333, 13.174], [2.6, 4.474, 13.427], [6.166, 9.104, 7.737], [8.04, 3.655, 7.202], [1.482, 3.88, 12.32], [0.04, 5.225, 9.815], [8.442, 8.227, 9.401], [9.86, 1.13, 8.186], [9.506, 0.479, 12.883], [2.368, 3.749, 14.869], [0.943, 2.249, 10.288], [2.357, 2.89, 5.68], [7.73, 9.418, 10.038], [7.763, 6.518, 12.828], [6.804, 4.389, 6.392], [0.791, 2.467, 11.92], [1.598, 4.3, 7.689], [5.436, 9.207, 12.233], [5.981, 8.136, 6.429], [6.009, 1.172, 12.0], [1.528, 5.65, 5.478], [4.925, 1.137, 10.787], [9.491, 1.085, 6.599], [5.988, 3.698, 9.448], [8.904, 10.156, 6.147], [3.611, 9.394, 7.925], [0.962, 7.053, 6.16], [4.142, 4.237, 12.819], [10.061, 7.936, 10.312], [8.257, 6.572, 9.608], [0.905, 10.215, 9.636], [6.046, 4.627, 10.79], [6.463, 10.341, 12.828], [5.547, 7.839, 11.371], [8.875, 8.168, 7.873], [4.966, 9.235, 8.816], [0.256, 5.11, 8.192], [4.669, 6.61, 11.98], [9.536, 6.277, 10.541], [3.306, 9.262, 6.326], [0.615, 9.179, 10.829], [5.15, 0.059, 9.649], [8.444, 2.309, 6.379], [2.565, 6.505, 22.46], [2.534, 0.058, 18.772], [2.561, 1.255, 22.462], [4.427, 0.163, 16.847], [6.063, 8.945, 22.518], [9.583, 0.229, 18.842], [4.31, 1.295, 20.508], [7.061, 7.377, 11.654], [9.564, 5.134, 20.988], [4.313, 2.548, 22.092], [0.814, 7.797, 22.09], [9.718, 4.227, 16.617], [7.812, 7.798, 22.09], [9.844, 3.094, 14.951], [0.982, 6.651, 18.352], [6.058, 7.824, 18.684], [7.812, 1.298, 20.507], [0.813, 2.547, 22.091], [0.777, 1.404, 18.287], [2.564, 8.945, 22.522], [2.647, 5.365, 18.814], [0.815, 4.019, 20.702], [0.809, 1.296, 20.506], [2.563, 3.696, 22.52], [9.562, 6.502, 22.46], [7.81, 6.547, 20.505], [4.42, 5.234, 16.878], [2.514, 9.295, 17.101], [6.061, 6.504, 22.46], [9.563, 3.693, 22.513], [2.608, 7.904, 18.606], [2.565, 10.384, 20.993], [9.449, 7.816, 15.45], [6.063, 1.255, 22.462], [6.063, 5.134, 20.989], [9.318, 2.693, 18.044], [9.59, 5.827, 18.765], [7.676, 6.498, 18.348], [4.275, 1.486, 18.433], [7.813, 9.27, 20.702], [6.063, 10.384, 20.992], [9.564, 8.942, 22.513], [6.064, 3.696, 22.517], [7.872, 1.36, 18.392], [4.311, 6.545, 20.503], [1.017, 5.238, 16.954], [4.336, 8.183, 16.819], [7.685, 4.864, 17.134], [5.992, 5.344, 18.867], [4.313, 4.018, 20.703], [4.313, 7.796, 22.09], [8.078, 7.501, 14.042], [0.712, 8.135, 16.936], [7.813, 2.548, 22.091], [6.094, 9.247, 17.265], [5.544, 1.426, 15.516], [4.313, 9.268, 20.703], [4.307, 2.713, 16.764], [2.668, 4.005, 16.998], [4.328, 6.708, 18.353], [9.565, 10.383, 20.99], [0.817, 9.27, 20.704], [2.563, 5.133, 20.99], [7.812, 4.02, 20.701], [6.024, 0.02, 18.908], [6.147, 2.616, 18.431], [6.536, 3.133, 15.657], [9.952, 0.492, 14.459], [2.555, 2.617, 18.582], [9.563, 1.251, 22.463], [0.812, 6.544, 20.506], [2.802, 9.321, 14.077], [9.497, 5.981, 15.714], [3.989, 1.47, 14.24], [2.368, 6.075, 13.548], [0.601, 1.854, 15.049], [3.055, 0.458, 13.213], [7.897, 8.08, 16.963], [0.38, 8.002, 14.046], [1.249, 0.399, 16.537], [7.152, 0.5, 16.716], [5.964, 4.021, 17.136], [1.937, 7.838, 13.297], [1.494, 1.542, 13.185]]}, "structure_after_r2SCAN": {"cell_angstrom": [10.5, 10.5, 28.0], "elements": "O O O O Si O O Si O O O Si O O Si O O Si O O O O O O O O O O Si O Si O Si O O Si O Si O O O O Si O Si O O Si O O Si Si Si O O Si O O O O O Si Si O Si Si O Si Si Si O O O O O O O O O O Hf Hf Hf Hf Hf O Hf O O Hf Hf O O O O O O O O Hf O O O Hf Hf O Hf O O Hf Hf O Hf O O Hf O O O O O O Hf O O Hf Hf Hf O O Hf Hf Hf O Hf O O O O O O O O O O O O Ti Ti O O O O Ti Ti O", "tags": "010000101011000010001100101101100111011101101010101010001111111000110110212121212221211122121222221122121221111222212111122112112111222211111221111111111111", "positions_angstrom": [[1.927, 1.31, 7.874], [7.999, 10.403, 12.84], [3.949, 4.829, 6.103], [0.362, 1.265, 5.753], [1.901, 1.433, 6.241], [4.692, 8.739, 5.619], [5.987, 10.146, 14.42], [2.369, 4.428, 6.233], [3.439, 0.73, 11.318], [0.579, 6.617, 7.677], [9.119, 5.901, 12.045], [5.328, 5.103, 12.157], [9.398, 4.539, 7.454], [5.057, 4.369, 8.304], [8.849, 8.543, 6.299], [2.846, 0.21, 5.727], [10.341, 10.036, 12.004], [0.757, 1.27, 8.991], [10.086, 7.746, 5.578], [2.122, 8.178, 6.098], [9.645, 2.073, 12.063], [0.738, 2.974, 16.647], [7.41, 8.107, 5.666], [7.438, 3.297, 8.679], [5.107, 2.454, 9.982], [5.612, 6.641, 6.913], [4.938, 7.95, 9.796], [1.93, 8.602, 11.546], [5.364, 5.053, 6.873], [6.615, 5.358, 13.156], [2.543, 4.439, 13.258], [6.166, 9.104, 7.737], [8.04, 3.655, 7.202], [1.394, 3.974, 12.149], [0.069, 5.199, 9.818], [8.5, 8.21, 9.407], [9.86, 1.13, 8.186], [9.435, 0.601, 12.811], [2.239, 3.587, 14.621], [0.92, 2.338, 10.182], [2.357, 2.89, 5.68], [7.847, 9.391, 10.112], [7.722, 6.505, 12.745], [6.804, 4.389, 6.392], [0.69, 2.56, 11.775], [1.598, 4.3, 7.689], [5.424, 9.105, 12.172], [5.981, 8.136, 6.429], [5.913, 1.09, 12.11], [1.528, 5.65, 5.478], [4.934, 1.092, 10.79], [9.491, 1.085, 6.599], [5.991, 3.678, 9.437], [8.904, 10.156, 6.147], [3.611, 9.394, 7.925], [0.962, 7.053, 6.16], [4.101, 4.18, 12.73], [10.15, 7.898, 10.357], [8.331, 6.561, 9.582], [0.893, 10.243, 9.66], [6.052, 4.6, 10.776], [6.409, 10.205, 12.862], [5.496, 7.753, 11.293], [8.875, 8.168, 7.873], [4.966, 9.235, 8.816], [0.256, 5.11, 8.192], [4.592, 6.552, 11.907], [9.578, 6.253, 10.547], [3.306, 9.262, 6.326], [0.59, 9.225, 10.858], [5.286, 0.015, 9.678], [8.444, 2.309, 6.379], [2.599, 6.678, 22.009], [2.584, 0.171, 18.349], [2.595, 1.428, 22.012], [4.409, 0.322, 16.432], [6.097, 9.118, 22.067], [9.646, 0.512, 18.346], [4.344, 1.468, 20.057], [6.992, 7.252, 11.514], [9.598, 5.307, 20.537], [4.347, 2.721, 21.641], [0.848, 7.97, 21.639], [9.648, 4.489, 16.321], [7.846, 7.971, 21.639], [9.917, 3.42, 14.629], [0.978, 6.835, 17.84], [6.077, 8.008, 18.134], [7.846, 1.471, 20.056], [0.848, 2.72, 21.64], [0.973, 1.415, 17.93], [2.598, 9.118, 22.071], [2.632, 5.521, 18.394], [0.849, 4.192, 20.251], [0.843, 1.469, 20.055], [2.598, 3.869, 22.069], [9.596, 6.675, 22.009], [7.844, 6.72, 20.054], [4.38, 5.353, 16.472], [2.626, 9.432, 16.497], [6.096, 6.677, 22.009], [9.598, 3.866, 22.062], [2.643, 8.03, 18.046], [2.6, 10.557, 20.542], [9.454, 8.209, 15.183], [6.097, 1.428, 22.012], [6.097, 5.307, 20.538], [8.886, 3.147, 17.595], [9.611, 5.907, 18.35], [7.711, 6.734, 17.85], [4.363, 1.625, 18.01], [7.847, 9.443, 20.251], [6.097, 10.557, 20.541], [9.598, 9.115, 22.062], [6.098, 3.869, 22.066], [7.848, 1.579, 17.953], [4.345, 6.718, 20.052], [1.101, 5.419, 16.45], [4.392, 8.301, 16.297], [7.562, 5.198, 16.536], [6.043, 5.546, 18.423], [4.347, 4.191, 20.252], [4.347, 7.969, 21.639], [8.052, 7.59, 13.851], [0.732, 8.43, 16.492], [7.848, 2.721, 21.64], [6.1, 9.471, 16.672], [5.49, 1.625, 15.078], [4.347, 9.441, 20.252], [4.29, 2.827, 16.314], [2.656, 4.128, 16.735], [4.371, 6.891, 17.886], [9.599, 10.556, 20.539], [0.851, 9.443, 20.253], [2.598, 5.306, 20.539], [7.847, 4.193, 20.25], [6.053, 0.203, 18.436], [6.097, 2.836, 18.018], [6.449, 3.336, 15.164], [9.945, 0.72, 14.352], [2.644, 2.753, 18.247], [9.598, 1.424, 22.012], [0.846, 6.718, 20.055], [2.664, 9.28, 14.18], [9.494, 6.48, 15.835], [3.861, 1.338, 13.91], [2.376, 6.021, 13.514], [0.65, 2.148, 14.863], [2.836, 0.348, 12.989], [7.966, 8.501, 16.624], [0.32, 7.916, 13.67], [1.482, 0.69, 16.07], [7.092, 0.846, 16.244], [5.951, 4.214, 16.689], [1.958, 7.796, 13.243], [1.428, 1.591, 12.923]]}, "run_times": ["melt and quench of 2 cells with the learned potential PET-MAD, 64 runs (156 atoms): 2,020 to 5,730 s each on 4 vCPUs (AMD EPYC, Intel Xeon).", "r²SCAN relaxation, 128 runs (156 atoms): 102 to 724 s each on 16 vCPUs (AMD EPYC, Intel Xeon).", "HSE06 single point, 4 runs (156 atoms): 364 to 575 s each on 16 vCPUs (AMD EPYC)."]}